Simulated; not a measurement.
{"formula": "Cs4Be3O5", "space_group": "C2/c", "property": "refractive index and optical absorption", "method": {"name": "r²SCAN by independent particles, moved to HSE06's gap, without excitons, local fields, phonons or spin–orbit coupling", "program": "dft", "known_error": "In our tests on 54 crystals with direct gaps over 1.2 eV, it missed the refractive index measured below the gap by 3% on average, while Abbe numbers were about a quarter too high, and absorption near the edge was often only half the measured."}, "notes": ["The onsets rest on HSE06's gap, which is too narrow in such oxides, and leave out excitons, which lower a real edge and so take back some of that error: little of it in MgO, and more than all of it in cubic Li₂O.", "The remaining notes are on the crystal's structure and ground state.", "The gap in r²SCAN is typically 20 to 30% too narrow, by our tests."], "structure": {"cell": {"a": 11.501, "b": 7.349, "c": 11.962, "beta": 117.65}, "sites": [["Cs", "8f", 0.1615, 0.0989, 0.0691], ["Cs", "8f", 0.1654, 0.397, 0.5944], ["Be", "4e", 0, 0.0272, 0.25], ["Be", "4e", 0, 0.318, 0.25], ["Be", "4e", 0, 0.7366, 0.25], ["O", "4e", 0, 0.5277, 0.25], ["O", "8f", 0.0543, 0.1837, 0.3652], ["O", "8f", 0.1063, 0.1318, 0.749]], "relaxed_in": "r²SCAN", "starting_structure": "a calculated one from the Open Quantum Materials Database"}, "values": {"refractive_index_at_long_wavelengths": 1.75, "electronic_permittivity": 3.07, "refractive_index_at_589_nm": 1.78, "refractive_index_at_589_nm_by_polarisation": {"along b": 1.76, "at 55° from a": 1.78, "at 28° from c": 1.8}, "birefringence_at_long_wavelengths": 0.029, "birefringence_at_589_nm": 0.035, "abbe_number": 40, "onset_of_direct_absorption_at_1_per_μm_eV": 5.09, "onset_above_band_gap_eV": 0.33, "onset_of_direct_absorption_at_10_per_μm_eV": 5.53, "direct_absorption_at_589_nm_per_μm": 0, "efficiency_of_an_ideal_solar_cell_0.5_μm_thick_by_direct_absorption_percent": 0.0}, "ground_state": {"method": "r²SCAN", "program": "dft", "energy_above_hull_meV_per_atom": 9, "magnetic_order": "none"}, "notes_on_the_results": {"notes": ["Every transition is moved up by 0.81 eV, which makes the least direct gap 4.82 eV, as in HSE06. The band gap in HSE06 is 4.77 eV, and without phonons nothing is absorbed between the two.", "The transition across r²SCAN's least direct gap, at Γ, is weak: its Kane energy 2|p|²/m is 0.29 eV, as a mean over polarisations. That is summed over the 2 transitions within about 0.03 eV of the lowest. The first transition at that point whose mean Kane energy is 1 eV or more lies 0.66 eV higher.", "Some polarisation reaches 1 per μm at 5.00 eV, and at 5.14 eV all of them do, a spread of 0.14 eV. The first polarisation lies at 55° from a and the last along b, 90° apart.", "Up to 12 eV, the mean ε₂, smoothed by 0.1 eV, has a peak of 2.6 at 7.9 eV."]}, "run_times": {"this_property": ["HSE06 single point with band energies (24 atoms, 15 k-points, bands at 6 k-points): 14 s on 16 vCPUs (AMD EPYC).", "r²SCAN single point with independent-particle optics (24 atoms, 48 k-points, 160 bands, k·p interpolation between the k-points): 2.3 min on 4 vCPUs (Intel Xeon).", "r²SCAN single point with independent-particle optics (24 atoms, 48 k-points, 1 k-point for the optics, 47 empty bands): 9 s on 16 vCPUs (AMD EPYC).", "Together these used 15 vCPU-minutes."]}}